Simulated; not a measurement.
{"formula": "MgAsS3", "space_group": "C2/m", "property": "effective masses", "method": {"name": "r²SCAN+rVV10 without spin–orbit coupling or phonons, as the bare bands' conductivity masses, averaged over each edge's carriers at 300 K", "program": "The DFT code and BoltzTraP2 26.3.1", "known_error": "In our tests against HSE06 with spin–orbit coupling, r²SCAN's mean masses were 8% off for the electrons of 12 semiconductors and 13% off for the holes of nine, which were mostly too light."}, "notes": ["The layers lie in the ab plane.", "A carrier's mass is the harmonic mean over directions.", "The distance to the next band is the least at one k-point, among the states within 0.1 eV of the edge.", "Coordinates of k are in the reciprocal axes of the conventional cell.", "The remaining notes are on the crystal's structure and ground state.", "The gap in r²SCAN+rVV10 is typically 20 to 30% too narrow, by our tests."], "caution": "Some of these results are doubtful; see the notes after them.", "structure": {"cell": {"a": 6.188, "b": 10.721, "c": 6.894, "beta": 107.61}, "sites": [["Mg", "4g", 0, 0.1672, 0], ["As", "4i", 0.4372, 0, 0.8184], ["S", "4i", 0.2453, 0, 0.2529], ["S", "8j", 0.2565, 0.3296, 0.2528]], "relaxed_in": "r²SCAN+rVV10", "starting_structure": "a calculated one from the Alexandria database"}, "values": {"electron_mass_mₑ": 0.66, "electron_masses_by_direction_mₑ": {"along a": 0.46, "along b": 0.46, "normal to the ab plane": 5.7}, "electron_mass_within_layers_mₑ": 0.46, "electron_density_of_states_mass_mₑ": 1.9, "effective_density_of_conduction_states_at_300_K_per_cm3": 6.6e+19, "conduction_bottom_at": "near k = (0.66, 0, −0.12)", "distance_to_the_next_conduction_band_eV": 0.1, "hole_mass_mₑ": 1.7, "hole_masses_by_direction_mₑ": {"at 7° from the normal to the bc plane": 1.3, "along b": 1.5, "at 7° from c": 2.8}, "hole_mass_within_layers_mₑ": 1.4, "hole_density_of_states_mass_mₑ": 4.5, "effective_density_of_valence_states_at_300_K_per_cm3": 2.4e+20, "valence_top_at": "near k = (0.33, 1, −0.33)", "distance_to_the_next_valence_band_eV": 0.02}, "ground_state": {"method": "r²SCAN+rVV10", "program": "dft", "energy_above_hull_meV_per_atom": 66, "magnetic_order": "none"}, "notes_on_the_results": {"notes": ["HSE06 puts the conduction bottom near k = (0.66, 0, −0.52), so the electrons' masses may differ from these.", "HSE06 puts the valence top at zone-boundary point k = (0, 1, 0.5), so the holes' masses may differ from these."]}, "run_times": {"this_property": ["r²SCAN+rVV10 single point with band energies, 5 runs (10 atoms, 45 k-points): from 7 s (bands at 77 k-points) to 16 s (bands at 275 k-points) on 16 vCPUs (AMD EPYC), summing to 59 s.", "r²SCAN+rVV10 single point with band energies (10 atoms, 45 k-points, bands at 2 k-points): 9 s on 4 vCPUs (AMD EPYC).", "BoltzTraP2, band interpolation and Boltzmann transport (10 atoms, 6 bands, 585 irreducible k-points): 8 s on 4 vCPUs (AMD EPYC).", "Together these used 17 vCPU-minutes."]}}